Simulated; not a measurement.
{"material": "amorphous SiO₂/largely crystalline HfO₂ with an oxide layer of 75% Rb and 25% Ga", "family": "dipole layers between amorphous silica and largely crystalline hafnia", "design": {"dopant": "Ga", "codopant": "Rb", "share": 75}, "added_cations_1e14_per_cm2": {"Ga": 1.81, "Rb": 5.44}, "method": "Learned potentials made this structure. NEP89 quenched the two films, and PET-MAD relaxed them, and then, with every mass set to 25 u, melted the middle of the stack at 5000 K, held it at 3200 K for 4.5 ps, cooled it to 1400 K in 9 ps and then to 100 K, and relaxed it. r²SCAN at 500 eV (PAW, Γ point, dipole correction) then relaxed it for up to 12 steps, towards 0.12 eV/Å. Atoms tagged 0 stayed where the potentials put them, and those tagged 2 moved as one body. The undoped stacks' and crystalline oxides' values were calculated beforehand in the DFT code, with the same PAW files. A threshold shift is the vacuum step of a blank, which is the same stack with a layer of HfO₂, less this stack's.", "check_against_measurements": "This method missed its check: for six elements, differences between mean shifts were 0.32 V off, where 0.25 was allowed and predicting no change gives 0.44. That supports a large change's direction, and not its size. The other quantities are unchecked. No measured shift was compared for Ga. No measured shift was compared for Rb.", "limits": "There is no silicon channel, gate metal or fixed charge, and the layer was put at the interface by hand. The potentials have no explicit long-range electrostatics. PET-MAD's energies favour large dipoles more than r²SCAN's do, so it probably exaggerates differences between layers. The slab's free faces can set its gap. The melt's height is fixed by an assumed volume for each oxide, which the added thickness mostly repeats.", "note": "This is one small glass. Its step scatters from glass to glass by 0.6 to 1.2 V, depending on the layer, so only the mean of many is a prediction. A state's shares are as the DFT code divides it among the atoms, and another division would give other shares.", "zero_of_the_shifts": "The blank only adds HfO₂ to HfO₂, which should shift nothing, yet its vacuum step lies 0.26 ± 0.05 V from that of the stack with no layer, for an unknown cause. So the zero of these shifts is unsure by about that much, and those from the blank were mostly more negative than the measured ones.", "threshold_shift_of_all_cells_V": {"mean": -1.394, "standard_error": 0.114, "cells": 125, "mean_from_the_stack_with_no_layer": -1.127}, "r2SCAN": {"vacuum_step_hafnia_less_silica_eV": -0.163, "slab_gap_eV": 3.918, "highest_filled_state_shares": {"O": 0.95, "Si": 0.0, "Hf": 0.05, "Rb": 0.0, "Ga": 0.0}, "lowest_empty_state_shares": {"O": 0.63, "Si": 0.12, "Hf": 0.04, "Rb": 0.09, "Ga": 0.11}, "threshold_shift_V": -1.781, "largest_force_left_eV_per_angstrom": 0.308, "dopants": {"Ga": {"effective_coordination_number": 3.93, "oxygen_bond_angstrom": 1.846, "share_of_its_oxygens_on_Si": 0.75, "share_of_its_oxygens_on_Hf": 0.38}, "Rb": {"effective_coordination_number": 5.9, "oxygen_bond_angstrom": 2.9, "share_of_its_oxygens_on_Si": 0.77, "share_of_its_oxygens_on_Hf": 0.39}}, "Si_O_Si_bridges": 42, "oxygens_on_one_Si": 13, "O_O_bonds": 0}, "structure_from_the_learned_potentials": {"cell_angstrom": [10.5, 10.5, 29.0], "elements": "O O O O O Si Si O Si Si Si Si O O O O O O Si O O O Si O Si Si O Si Si O O O O O O Si O O O O Si O O O O Si Si Si O O O Si Si Si O O O O O O O Si O O O Si O O Si Si O O Hf Hf O Hf Hf O Hf O O O O O Hf O O O O Hf O O Hf Hf Hf Hf Hf O Hf O O Hf Hf O O O O O O O O Hf O O Hf O Hf O O O O O Hf O O Hf O O O O O Hf O O O O Hf O Hf O O O Hf O Rb O O O Ga Rb Rb Rb Rb O O Ga O Rb", "tags": "11100010101011010011110001001100010111001110101101010011110111000111000021212112221112111112212111112221211122222222222121111112212221112112122211111111111111", "positions_angstrom": [[6.078, 0.939, 11.86], [1.204, 7.946, 9.549], [8.808, 9.465, 10.457], [3.056, 2.138, 5.17], [9.836, 2.84, 7.463], [6.588, 8.017, 8.42], [8.182, 7.948, 10.715], [6.633, 6.939, 7.216], [2.776, 8.237, 9.209], [5.746, 5.693, 6.728], [5.854, 4.405, 13.635], [9.728, 3.36, 5.909], [7.323, 0.847, 9.423], [2.181, 3.627, 14.71], [7.892, 8.933, 8.265], [3.483, 2.074, 13.523], [4.562, 0.267, 6.338], [6.863, 2.815, 7.403], [6.613, 7.355, 13.284], [4.85, 3.968, 12.432], [6.662, 3.142, 14.206], [6.766, 7.53, 9.954], [1.737, 2.535, 6.004], [1.404, 1.349, 7.08], [3.181, 6.99, 6.583], [0.34, 6.587, 9.739], [0.522, 5.616, 8.412], [4.098, 9.515, 7.204], [6.626, 1.767, 10.587], [3.311, 9.301, 13.069], [2.936, 9.624, 8.356], [5.341, 8.984, 8.094], [10.031, 4.957, 6.034], [0.9, 1.47, 13.753], [1.696, 6.51, 6.182], [2.215, 1.979, 14.575], [3.913, 7.556, 14.966], [2.598, 6.906, 12.473], [3.284, 7.019, 8.218], [5.412, 4.876, 8.089], [9.963, 1.524, 14.591], [0.461, 1.736, 9.549], [6.725, 5.727, 13.474], [1.871, 3.975, 6.773], [5.254, 7.597, 12.419], [6.883, 3.196, 5.808], [1.517, 5.706, 12.507], [3.472, 3.738, 13.422], [3.531, 8.483, 6.082], [2.383, 4.346, 12.358], [0.426, 2.668, 5.048], [3.73, 8.026, 12.172], [5.512, 3.273, 8.203], [0.095, 1.511, 8.036], [9.286, 6.94, 10.029], [7.902, 7.731, 12.284], [0.758, 5.738, 11.043], [0.595, 5.707, 13.824], [6.562, 4.777, 5.679], [1.916, 9.273, 15.321], [7.657, 2.764, 11.347], [8.424, 10.245, 9.022], [9.449, 0.382, 7.938], [4.343, 6.039, 6.003], [8.344, 2.953, 5.201], [3.371, 9.097, 14.724], [5.557, 2.693, 9.698], [3.577, 8.375, 10.582], [0.892, 5.282, 6.874], [4.426, 1.811, 5.961], [4.299, 2.592, 7.384], [5.72, 2.302, 5.113], [7.395, 1.805, 23.522], [0.522, 2.504, 19.642], [2.142, 0.661, 23.941], [0.219, 8.375, 19.687], [3.894, 1.811, 23.521], [4.148, 8.909, 17.818], [5.559, 8.451, 16.462], [2.139, 5.915, 23.949], [0.391, 3.064, 21.942], [9.142, 8.354, 23.89], [4.444, 4.637, 14.616], [3.582, 6.506, 19.203], [4.001, 8.434, 19.713], [5.646, 0.661, 23.944], [0.464, 4.007, 18.146], [5.816, 1.989, 19.277], [3.954, 4.047, 18.264], [7.34, 8.634, 19.665], [5.61, 9.605, 20.309], [0.389, 5.59, 22.134], [3.889, 7.065, 23.519], [1.14, 10.448, 16.875], [9.142, 9.722, 22.412], [0.469, 4.682, 15.634], [9.331, 5.47, 18.579], [0.665, 6.443, 19.228], [7.438, 3.076, 19.884], [7.362, 4.569, 18.378], [9.139, 5.913, 23.952], [0.391, 1.808, 23.522], [5.643, 9.726, 22.416], [9.024, 1.958, 19.749], [5.641, 5.917, 23.948], [0.363, 8.916, 17.826], [9.118, 9.549, 20.275], [2.159, 4.13, 20.301], [7.394, 0.34, 22.124], [5.641, 3.103, 23.896], [9.142, 3.099, 23.904], [2.141, 9.728, 22.412], [2.138, 8.356, 23.885], [0.391, 8.316, 21.932], [7.392, 7.062, 23.521], [0.391, 0.343, 22.126], [9.141, 4.472, 22.429], [7.401, 3.062, 21.943], [5.638, 8.357, 23.891], [5.293, 6.351, 16.829], [3.892, 8.317, 21.933], [8.781, 7.25, 19.215], [2.152, 5.236, 18.647], [9.131, 4.437, 20.316], [2.119, 9.117, 20.181], [5.488, 5.494, 18.716], [9.631, 5.723, 16.564], [7.396, 8.312, 21.934], [3.891, 5.589, 22.136], [5.593, 4.309, 20.381], [3.895, 0.343, 22.128], [5.642, 4.477, 22.426], [2.143, 3.102, 23.896], [7.009, 9.035, 17.686], [0.464, 1.243, 18.149], [5.955, 7.154, 19.636], [0.39, 7.064, 23.518], [2.44, 1.345, 15.996], [4.006, 2.742, 19.873], [9.14, 0.656, 23.942], [2.418, 1.644, 19.776], [7.394, 5.589, 22.135], [2.139, 4.475, 22.425], [3.893, 3.065, 21.939], [8.246, 0.928, 17.446], [4.632, 9.912, 15.345], [8.742, 1.134, 13.629], [2.166, 5.569, 16.538], [7.263, 1.914, 12.983], [5.059, 1.935, 16.447], [2.758, 2.904, 10.076], [9.544, 8.096, 15.195], [0.79, 10.356, 11.577], [10.09, 0.322, 15.664], [6.74, 8.074, 14.69], [3.786, 5.97, 15.832], [9.948, 2.988, 15.28], [8.974, 4.076, 9.683]]}, "structure_after_r2SCAN": {"cell_angstrom": [10.5, 10.5, 29.0], "elements": "O O O O O Si Si O Si Si Si Si O O O O O O Si O O O Si O Si Si O Si Si O O O O O O Si O O O O Si O O O O Si Si Si O O O Si Si Si O O O O O O O Si O O O Si O O Si Si O O Hf Hf O Hf Hf O Hf O O O O O Hf O O O O Hf O O Hf Hf Hf Hf Hf O Hf O O Hf Hf O O O O O O O O Hf O O Hf O Hf O O O O O Hf O O Hf O O O O O Hf O O O O Hf O Hf O O O Hf O Rb O O O Ga Rb Rb Rb Rb O O Ga O Rb", "tags": "11100010101011010011110001001100010111001110101101010011110111000111000021212112221112111112212111112221211122222222222121111112212221112112122211111111111111", "positions_angstrom": [[6.144, 1.021, 11.806], [1.164, 7.973, 9.484], [8.819, 9.446, 10.445], [3.056, 2.138, 5.17], [9.836, 2.84, 7.463], [6.588, 8.017, 8.42], [8.189, 7.923, 10.661], [6.633, 6.939, 7.216], [2.738, 8.228, 9.183], [5.746, 5.693, 6.728], [5.943, 4.449, 13.598], [9.728, 3.36, 5.909], [7.338, 0.835, 9.401], [2.269, 3.678, 14.569], [7.892, 8.933, 8.265], [3.574, 2.135, 13.378], [4.562, 0.267, 6.338], [6.863, 2.815, 7.403], [6.7, 7.375, 13.239], [4.975, 4.024, 12.363], [6.749, 3.177, 14.161], [6.746, 7.549, 9.957], [1.737, 2.535, 6.004], [1.404, 1.349, 7.08], [3.181, 6.99, 6.583], [0.313, 6.594, 9.692], [0.522, 5.616, 8.412], [4.098, 9.515, 7.204], [6.706, 1.831, 10.513], [3.464, 9.39, 12.943], [2.936, 9.624, 8.356], [5.341, 8.984, 8.094], [10.031, 4.957, 6.034], [1.0, 1.548, 13.571], [1.696, 6.51, 6.182], [2.313, 2.04, 14.433], [3.977, 7.661, 14.899], [2.707, 6.965, 12.528], [3.284, 7.019, 8.218], [5.412, 4.876, 8.089], [10.08, 1.58, 14.459], [0.566, 1.546, 9.542], [6.834, 5.759, 13.482], [1.871, 3.975, 6.773], [5.341, 7.577, 12.358], [6.883, 3.196, 5.808], [1.632, 5.78, 12.471], [3.564, 3.809, 13.296], [3.531, 8.483, 6.082], [2.493, 4.426, 12.214], [0.426, 2.668, 5.048], [3.834, 8.047, 12.115], [5.512, 3.273, 8.203], [0.095, 1.511, 8.036], [9.262, 6.903, 9.979], [7.984, 7.74, 12.252], [0.828, 5.933, 11.06], [0.678, 5.714, 13.756], [6.562, 4.777, 5.679], [1.979, 9.403, 15.108], [7.728, 2.854, 11.237], [8.447, 10.239, 9.016], [9.449, 0.382, 7.938], [4.343, 6.039, 6.003], [8.344, 2.953, 5.201], [3.47, 9.201, 14.612], [5.538, 2.66, 9.682], [3.584, 8.365, 10.538], [0.892, 5.282, 6.874], [4.426, 1.811, 5.961], [4.299, 2.592, 7.384], [5.72, 2.302, 5.113], [7.478, 1.856, 23.395], [0.582, 2.598, 19.498], [2.225, 0.712, 23.814], [0.315, 8.429, 19.578], [3.977, 1.862, 23.394], [4.175, 9.009, 17.701], [5.618, 8.551, 16.387], [2.222, 5.966, 23.822], [0.475, 3.115, 21.816], [9.225, 8.405, 23.764], [4.518, 4.697, 14.532], [3.67, 6.587, 19.071], [4.084, 8.508, 19.61], [5.73, 0.712, 23.818], [0.577, 4.078, 17.94], [5.887, 2.06, 19.155], [4.042, 4.129, 18.134], [7.428, 8.718, 19.539], [5.697, 9.673, 20.17], [0.473, 5.641, 22.008], [3.973, 7.116, 23.392], [1.241, 10.524, 16.779], [9.226, 9.773, 22.286], [0.561, 4.715, 15.617], [9.408, 5.536, 18.458], [0.739, 6.495, 19.1], [7.505, 3.136, 19.762], [7.44, 4.634, 18.257], [9.223, 5.964, 23.825], [0.474, 1.858, 23.395], [5.726, 9.777, 22.289], [9.084, 2.024, 19.565], [5.725, 5.968, 23.822], [0.493, 8.978, 17.701], [9.211, 9.592, 20.142], [2.227, 4.189, 20.157], [7.478, 0.39, 21.997], [5.724, 3.154, 23.769], [9.226, 3.15, 23.778], [2.224, 9.779, 22.286], [2.222, 8.407, 23.758], [0.474, 8.367, 21.805], [7.476, 7.113, 23.394], [0.474, 0.394, 22.0], [9.225, 4.523, 22.303], [7.484, 3.113, 21.816], [5.721, 8.408, 23.764], [5.391, 6.443, 16.715], [3.976, 8.368, 21.806], [8.856, 7.331, 19.003], [2.256, 5.315, 18.531], [9.249, 4.473, 20.172], [2.2, 9.187, 20.054], [5.577, 5.567, 18.6], [9.654, 5.728, 16.431], [7.48, 8.362, 21.808], [3.974, 5.64, 22.009], [5.672, 4.379, 20.251], [3.978, 0.394, 22.002], [5.725, 4.528, 22.3], [2.227, 3.153, 23.77], [7.103, 9.157, 17.549], [0.515, 1.341, 17.972], [6.044, 7.238, 19.489], [0.473, 7.115, 23.392], [2.523, 1.42, 15.861], [4.074, 2.81, 19.752], [9.224, 0.707, 23.816], [2.482, 1.728, 19.588], [7.477, 5.64, 22.008], [2.222, 4.526, 22.298], [3.977, 3.116, 21.812], [8.29, 1.109, 17.222], [4.725, 10.013, 15.236], [8.888, 1.233, 13.438], [2.261, 5.654, 16.421], [7.337, 1.989, 12.894], [5.114, 2.03, 16.376], [3.217, 1.258, 10.582], [9.413, 8.171, 15.489], [0.466, 9.595, 12.311], [10.198, 0.36, 15.501], [6.808, 8.154, 14.614], [3.885, 6.054, 15.734], [10.042, 3.035, 15.142], [10.359, 3.311, 11.258]]}, "run_times": ["melt and quench of 2 cells with the learned potential PET-MAD, 64 runs (158 atoms): 2,617 to 5,335 s each on 4 vCPUs (AMD EPYC, Intel Xeon).", "r²SCAN relaxation, 125 runs (158 atoms): 124 to 1,173 s each on 16 vCPUs (AMD EPYC, Intel Xeon).", "HSE06 single point, 4 runs (158 atoms): 615 to 832 s each on 16 vCPUs (Intel Xeon)."]}